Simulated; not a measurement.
{"formula": "BaRuO3", "space_group": "R-3m", "property": "the optical frequencies, with the atoms that move in each", "method": {"name": "lattice dynamics at Γ, starting from the crystal as relaxed in revPBE+D3", "program": "our DFT code", "run_in": "revPBE+D3", "as_run": ["Our DFT code calculated the vibrations at Γ by perturbation theory in revPBE+D3, for the relaxed crystal, in its magnetic order and averaged over that order's domains."], "in_general": "The harmonic frequencies at the zone centre of the primitive cell are calculated in the ground state's own method and magnetic order, for a metal or an insulator. They leave out the longitudinal shift, anharmonicity and the rest of the zone, so they can't show that a crystal is stable. Against 15 or more crystals' measurements, r²SCAN's and HSE06's highest frequency was typically 2 or 3% off, more if soft. Our DFT code gives the force constants, or VASP the forces on displaced atoms, from which our own scripts take them. The scripts impose the crystal's symmetry and the acoustic sum rule, and find the modes.", "caveats": ["The ground state's runs didn't search the filling of the open d or f shell, so a state of lower energy, perhaps with a gap, may have been missed."]}, "notes": ["Our DFT code calculated the vibrations at Γ by perturbation theory in revPBE+D3, for the relaxed crystal, in its magnetic order and averaged over that order's domains."], "values": {"lowest_optical_vibration_at_Γ_in_cm⁻¹": 45, "highest_vibration_at_Γ_without_the_longitudinal_shift_in_cm⁻¹": 624}, "structure": {"cell": {"a": 5.749, "c": 21.721}, "sites": [["Ba", "3a", 0, 0, 0], ["Ba", "6c", 0, 0, 0.219], ["Ru", "3b", 0, 0, 0.5], ["Ru", "6c", 0, 0, 0.3832], ["O", "9e", 0.5, 0, 0], ["O", "18h", 0.1569, 0.8431, 0.5588]], "relaxed_in": "revPBE+D3", "starting_structure": "a calculated one from the Materials Project"}, "notes_on_the_results": {"notes": ["Optical vibrations at Γ in cm⁻¹, each with the element that has the largest share of its kinetic energy: 45 (×2, 62% O), 63 (59% Ba), 76 (92% Ba), 79 (99% Ba), 94 (×2, 96% Ba), 106 (×2, 76% Ba), 115 (×2, 59% Ba), 166 (100% O), 174 (100% O), 186 (×2, 59% Ru), 221 (×2, 56% Ru), 226 (76% Ru), 280 (77% Ru), 287 (86% O), 299 (×2, 77% O), 302 (×2, 92% O), 302 (100% O), 337 (×2, 88% O), 404 (×2, 93% O), 411 (78% O), 412 (×2, 95% O), 424 (77% O), 515 (×2, 90% O), 521 (×2, 78% O), 557 (79% O), 616 (99% O), 619 (99% O), 624 (×2, 97% O).", "Each element's frequency in cm⁻¹, if one of its atoms moved in every primitive cell, all in step, with the other atoms held, as a root mean square over sites and directions: Ba 88, Ru 277 and O 403. The root mean square of all the frequencies at Γ, with the three acoustic ones as zero, is 338 cm⁻¹."]}, "run_times": {"this_calculation": ["Our DFT code, revPBE+D3 DFPT Γ-point phonons with their ground state (15 atoms, 500 k-points, spin-polarised): 53 min on 16 vCPUs (AMD EPYC)."]}}